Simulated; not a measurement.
{"formula": "InN", "space_group": "P6_3mc", "property": "sound speeds, the Debye temperature, and rough estimates of the thermal conductivity", "method": {"name": "Christoffel's equation for sound, starting from the crystal as relaxed in LAK", "program": "VASP 6.6.1", "run_in": "LAK", "by_quantity": ["Debye temperature, longitudinal speed of sound, transverse speed of sound: LAK, from the elastic constants"], "in_general": "The elastic constants, from strained cells in the ground state's own method, give the speeds and the Debye temperature. Cahill's model gives the conductivity of a glass, and Slack's formula a rough one for the crystal, with no scattering calculated and the anharmonicity guessed from Poisson's ratio. In our test on 51 measured crystals, with r²SCAN's elastic constants, Slack's was typically off by a factor of 2.6, either way. The ground state's own program gives the stresses. Our own scripts fit the elastic constants to them, and apply the published formulas."}, "values": {"longitudinal_sound_speed_of_a_polycrystal_in_km/s": 5.73, "shear_sound_speed_of_a_polycrystal_in_km/s": 3.09, "Debye_mean_of_the_sound_speeds_in_km/s": 3.44, "highest_sound_speed_in_any_direction_in_km/s": 5.91, "lowest_sound_speed_in_any_direction_in_km/s": 2.88, "acoustic_impedance_of_a_polycrystal_in_MRayl": 38.0, "Debye_temperature_from_the_elastic_constants_in_K": 405, "least_lattice_thermal_conductivity_at_300_K_by_Cahill's_model_in_W/(m_K)": 0.92, "lattice_thermal_conductivity_at_300_K_by_Slack's_formula_in_W/(m_K)": 14.6}, "structure": {"cell": {"a": 3.589, "c": 5.787}, "sites": [["In", "2b", "1/3", "2/3", 0], ["N", "2b", "1/3", "2/3", 0.3796]], "relaxed_in": "LAK", "starting_structure": "a measured one from the Crystallography Open Database"}, "notes_on_the_results": {"notes": ["Sound, from the elastic constants by VASP's LAK: in a polycrystal 5.73 km/s lengthwise and 3.09 in shear, from a bulk modulus of 134 GPa, a shear modulus of 63.1 GPa and a density of 6.63 g/cm³. Its acoustic impedance is 38.0 MRayl.", "The three waves' speeds in km/s are 5.91, 3.16 and 2.88 along a; 5.78, 2.88 and 2.88 along c. Over all directions they range from 2.88 to 5.91.", "Debye temperature: 405 K, from a mean speed of 3.44 km/s, which is over the single crystal's directions and weights the slowest waves most.", "Cahill's model gives 0.92 W/(m K) at 300 K for the conductivity that its lattice would have as a glass, which is roughly the least that it could have.", "Slack's formula gives 15 W/(m K) at 300 K, for 4 atoms in the primitive cell and a Grüneisen parameter of 1.75, which is only guessed from Poisson's ratio, 0.30. No scattering of phonons was calculated."]}, "run_times": {"this_calculation": ["The learned potential PET-OMat, finite-difference Hessian to precondition DFT's relaxation, 4 runs (4 atoms): 9 to 11 s each on 4 vCPUs, summing to 40 s.", "VASP, LAK relaxation in a fixed cell for the elastic constants, 2 runs (4 atoms, 5,733 k-points, 3 steps): 2.9 to 3.6 min each on 16 vCPUs.", "VASP, LAK relaxation in a fixed cell for the elastic constants, 2 runs (4 atoms, 5,733 k-points, 5 steps): 23 to 24 min each on 32 vCPUs (AMD EPYC).", "Together these used 27 vCPU-hours."]}}